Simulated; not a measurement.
{"series": "Ta on W in 2H-WS₂", "what_changes": "the dopant's concentration, and with it the shape of its ordered array", "about": "These values are gathered from the members' own records, and the series may have further members that aren't given here. A pair of members is compared in the methods that have both. The methods disagree on it if two put it in opposite orders, each by more than any stated margin, and it's otherwise too close to tell if one is within that margin. Signs are counted likewise. A percentage is null where the mean size is within the margin. Agreement between methods doesn't show that they're right.", "quantities": [{"quantity": "free electrons for each dopant, with holes negative", "methods_and_checks": ["Plane-wave PAW calculations in VASP 6.6.1 (our patched build) of ordered supercells with the undoped lattice, on r²SCAN's structures (with rVV10 in a layered host), with no spin–orbit coupling. Our own script unfolds their bands onto the host's."], "members": [{"member": "2% of the W sites (3.7×10²⁰ cm⁻³)", "r²SCAN": -1.0, "TASK": -1.0, "LAK": -1.0}, {"member": "3.12% of the W sites (5.7×10²⁰ cm⁻³)", "HSE06": -1.0, "r²SCAN": -1.0, "TASK": -1.0, "LAK": -1.0}, {"member": "4.17% of the W sites (7.7×10²⁰ cm⁻³)", "HSE06": -1.0, "r²SCAN": -1.0, "TASK": -1.0, "LAK": -1.0}, {"member": "12.5% of the W sites (2.3×10²¹ cm⁻³)", "HSE06": -1.0, "r²SCAN": -1.0, "TASK": -1.0, "LAK": -1.0}], "agreement": {"margin": 0.15, "all methods": {"on_each_member's_sign": {"agree": 4, "disagree": 0}, "on_each_pair's_order": {"agree": 0, "disagree": 0, "too_close_to_tell": 6}}, "TASK against r²SCAN": {"on_each_member's_sign": {"agree": 4, "disagree": 0}, "on_each_pair's_order": {"agree": 0, "disagree": 0, "too_close_to_tell": 6}, "mean_difference": 0.0, "mean_absolute_difference_as_percent_of_the_mean_size": 0.0, "mean_absolute_difference_in_changes_between_members_as_percent_of_their_mean_size": null}, "LAK against r²SCAN": {"on_each_member's_sign": {"agree": 4, "disagree": 0}, "on_each_pair's_order": {"agree": 0, "disagree": 0, "too_close_to_tell": 6}, "mean_difference": 0.0, "mean_absolute_difference_as_percent_of_the_mean_size": 0.0, "mean_absolute_difference_in_changes_between_members_as_percent_of_their_mean_size": null}, "HSE06 against r²SCAN": {"on_each_member's_sign": {"agree": 3, "disagree": 0}, "on_each_pair's_order": {"agree": 0, "disagree": 0, "too_close_to_tell": 3}, "mean_difference": 0.0, "mean_absolute_difference_as_percent_of_the_mean_size": 0.0, "mean_absolute_difference_in_changes_between_members_as_percent_of_their_mean_size": null}}}, {"quantity": "the change in the gap between the host's band edges, at the undoped lattice, in eV", "methods_and_checks": ["Plane-wave PAW calculations in VASP 6.6.1 (our patched build) of ordered supercells with the undoped lattice, on r²SCAN's structures (with rVV10 in a layered host), with no spin–orbit coupling. Our own script unfolds their bands onto the host's. None of these functionals has the carriers' dynamical screening, which narrows a real doped crystal's gap, and only the hybrid has part of their exchange. The gap's narrowing by carriers missed our check: for Si in β-Ga₂O₃ and Zn in GaAs, HSE06 gave only about 12% of that inferred from measurements, and the meta-GGAs about 5%. For 11 isovalent dopants in tetrahedral hosts and In₂O₃, HSE06's change of gap, with the lattice free, always had the measured sign, and a median error of 0.02 eV, or 18% (15 to 34% in the meta-GGAs). It missed our check on the differences between one host's dopants. The array's shape matters. For 147 dopants in two shapes of cell, scaled to one concentration, r²SCAN's change of gap differed by a median of 0.012 eV (28% of it), and for one in ten by over 0.04 eV, or more than its own size. The edges are the host's own, at Γ and at 0.53 of the way from Γ to K, and each is the mean of any states that the dopant splits, at one k-point of the cell. Its own states, a split-off one or another valley may lie further into the gap."], "members": [{"member": "2% of the W sites (3.7×10²⁰ cm⁻³)", "r²SCAN": -0.027, "TASK": -0.034, "LAK": -0.03}, {"member": "3.12% of the W sites (5.7×10²⁰ cm⁻³)", "HSE06": -0.088, "r²SCAN": -0.036, "TASK": -0.048, "LAK": -0.041}, {"member": "4.17% of the W sites (7.7×10²⁰ cm⁻³)", "HSE06": -0.087, "r²SCAN": -0.045, "TASK": -0.061, "LAK": -0.052}, {"member": "12.5% of the W sites (2.3×10²¹ cm⁻³)", "HSE06": -0.215, "r²SCAN": -0.129, "TASK": -0.166, "LAK": -0.146}], "agreement": {"margin": 0.01, "all methods": {"on_each_member's_sign": {"agree": 4, "disagree": 0}, "on_each_pair's_order": {"agree": 4, "disagree": 0, "too_close_to_tell": 2}}, "TASK against r²SCAN": {"on_each_member's_sign": {"agree": 4, "disagree": 0}, "on_each_pair's_order": {"agree": 4, "disagree": 0, "too_close_to_tell": 2}, "mean_difference": -0.018, "mean_absolute_difference_as_percent_of_the_mean_size": 30.4, "mean_absolute_difference_in_changes_between_members_as_percent_of_their_mean_size": 29.8}, "LAK against r²SCAN": {"on_each_member's_sign": {"agree": 4, "disagree": 0}, "on_each_pair's_order": {"agree": 4, "disagree": 0, "too_close_to_tell": 2}, "mean_difference": -0.008, "mean_absolute_difference_as_percent_of_the_mean_size": 13.5, "mean_absolute_difference_in_changes_between_members_as_percent_of_their_mean_size": 14.0}, "HSE06 against r²SCAN": {"on_each_member's_sign": {"agree": 3, "disagree": 0}, "on_each_pair's_order": {"agree": 2, "disagree": 0, "too_close_to_tell": 1}, "mean_difference": -0.06, "mean_absolute_difference_as_percent_of_the_mean_size": 85.7, "mean_absolute_difference_in_changes_between_members_as_percent_of_their_mean_size": 47.3}}}, {"quantity": "the change in the gap once the lattice is free, in eV", "methods_and_checks": ["Plane-wave PAW calculations in VASP 6.6.1 (our patched build) of ordered supercells with the undoped lattice, on r²SCAN's structures (with rVV10 in a layered host), with no spin–orbit coupling. Our own script unfolds their bands onto the host's. None of these functionals has the carriers' dynamical screening, which narrows a real doped crystal's gap, and only the hybrid has part of their exchange. The gap's narrowing by carriers missed our check: for Si in β-Ga₂O₃ and Zn in GaAs, HSE06 gave only about 12% of that inferred from measurements, and the meta-GGAs about 5%. For 11 isovalent dopants in tetrahedral hosts and In₂O₃, HSE06's change of gap, with the lattice free, always had the measured sign, and a median error of 0.02 eV, or 18% (15 to 34% in the meta-GGAs). It missed our check on the differences between one host's dopants. The array's shape matters. For 147 dopants in two shapes of cell, scaled to one concentration, r²SCAN's change of gap differed by a median of 0.012 eV (28% of it), and for one in ten by over 0.04 eV, or more than its own size. The edges are the host's own, at Γ and at 0.53 of the way from Γ to K, and each is the mean of any states that the dopant splits, at one k-point of the cell. Its own states, a split-off one or another valley may lie further into the gap. To that is added the undoped host's change of gap, in r²SCAN+rVV10, under the strain that would free the doped cell."], "members": [{"member": "2% of the W sites (3.7×10²⁰ cm⁻³)", "r²SCAN": -0.051, "TASK": -0.059, "LAK": -0.055}, {"member": "3.12% of the W sites (5.7×10²⁰ cm⁻³)", "HSE06": -0.126, "r²SCAN": -0.073, "TASK": -0.085, "LAK": -0.078}, {"member": "4.17% of the W sites (7.7×10²⁰ cm⁻³)", "HSE06": -0.133, "r²SCAN": -0.091, "TASK": -0.107, "LAK": -0.098}, {"member": "12.5% of the W sites (2.3×10²¹ cm⁻³)", "HSE06": -0.294, "r²SCAN": -0.208, "TASK": -0.245, "LAK": -0.225}], "agreement": {"margin": 0.01, "all methods": {"on_each_member's_sign": {"agree": 4, "disagree": 0}, "on_each_pair's_order": {"agree": 5, "disagree": 0, "too_close_to_tell": 1}}, "TASK against r²SCAN": {"on_each_member's_sign": {"agree": 4, "disagree": 0}, "on_each_pair's_order": {"agree": 6, "disagree": 0}, "mean_difference": -0.0183, "mean_absolute_difference_as_percent_of_the_mean_size": 17.3, "mean_absolute_difference_in_changes_between_members_as_percent_of_their_mean_size": 18.6}, "LAK against r²SCAN": {"on_each_member's_sign": {"agree": 4, "disagree": 0}, "on_each_pair's_order": {"agree": 6, "disagree": 0}, "mean_difference": -0.00825, "mean_absolute_difference_as_percent_of_the_mean_size": 7.8, "mean_absolute_difference_in_changes_between_members_as_percent_of_their_mean_size": 8.4}, "HSE06 against r²SCAN": {"on_each_member's_sign": {"agree": 3, "disagree": 0}, "on_each_pair's_order": {"agree": 2, "disagree": 0, "too_close_to_tell": 1}, "mean_difference": -0.0603, "mean_absolute_difference_as_percent_of_the_mean_size": 48.7, "mean_absolute_difference_in_changes_between_members_as_percent_of_their_mean_size": 32.6}}}, {"quantity": "the Fermi level's depth into the valence band, in eV", "methods_and_checks": ["Plane-wave PAW calculations in VASP 6.6.1 (our patched build) of ordered supercells with the undoped lattice, on r²SCAN's structures (with rVV10 in a layered host), with no spin–orbit coupling. Our own script unfolds their bands onto the host's. The rise of the absorption edge, or of the Fermi level over the valence edge, missed our check: for 10 donors in oxides and GaN, HSE06's was always above the measured one, by a median of 0.24 eV, or 82%, and the meta-GGAs' by 0.23 to 0.29 eV. It had the right order in 39 of the 41 pairs of one lab's samples that differ by over 0.05 eV. Between two shapes of cell, for 120 donors and acceptors in r²SCAN, the dopant's effect on the Fermi level differed by a median of 0.006 eV (2% of its depth), and for one in ten by over 0.04 eV (9%). Its effect on the mass differed by under 4% of the mass for nine in ten. "], "members": [{"member": "2% of the W sites (3.7×10²⁰ cm⁻³)", "r²SCAN": 0.247, "TASK": 0.256, "LAK": 0.255}, {"member": "3.12% of the W sites (5.7×10²⁰ cm⁻³)", "HSE06": 0.358, "r²SCAN": 0.325, "TASK": 0.336, "LAK": 0.335}, {"member": "4.17% of the W sites (7.7×10²⁰ cm⁻³)", "HSE06": 0.443, "r²SCAN": 0.396, "TASK": 0.409, "LAK": 0.408}], "agreement": {"margin": 0.03, "all methods": {"on_each_member's_sign": {"agree": 3, "disagree": 0}, "on_each_pair's_order": {"agree": 3, "disagree": 0}}, "TASK against r²SCAN": {"on_each_member's_sign": {"agree": 3, "disagree": 0}, "on_each_pair's_order": {"agree": 3, "disagree": 0}, "mean_difference": 0.011, "mean_absolute_difference_as_percent_of_the_mean_size": 3.4, "mean_absolute_difference_in_changes_between_members_as_percent_of_their_mean_size": 2.7}, "LAK against r²SCAN": {"on_each_member's_sign": {"agree": 3, "disagree": 0}, "on_each_pair's_order": {"agree": 3, "disagree": 0}, "mean_difference": 0.01, "mean_absolute_difference_as_percent_of_the_mean_size": 3.1, "mean_absolute_difference_in_changes_between_members_as_percent_of_their_mean_size": 2.7}, "HSE06 against r²SCAN": {"on_each_member's_sign": {"agree": 2, "disagree": 0}, "on_each_pair's_order": {"agree": 1, "disagree": 0}, "mean_difference": 0.04, "mean_absolute_difference_as_percent_of_the_mean_size": 11.1, "mean_absolute_difference_in_changes_between_members_as_percent_of_their_mean_size": 19.7}}}, {"quantity": "the holes' optical mass, in free electron masses", "methods_and_checks": ["Plane-wave PAW calculations in VASP 6.6.1 (our patched build) of ordered supercells with the undoped lattice, on r²SCAN's structures (with rVV10 in a layered host), with no spin–orbit coupling. Our own script unfolds their bands onto the host's. The masses missed our check against measured plasma energies: for 10 pairs of host and dopant, HSE06's median error was 32%, and the meta-GGAs' 19 to 34%. In HSE06, Mo in In₂O₃ got no mass, and counts as a miss. P in Ge was within 1%, Sn in In₂O₃ about 10% too light, C in GaAs 45% too heavy, and Nb in SrTiO₃ 65% too light. Two labs' masses for Al in ZnO themselves differ by a factor of 1.8. Between two shapes of cell, for 120 donors and acceptors in r²SCAN, the dopant's effect on the Fermi level differed by a median of 0.006 eV (2% of its depth), and for one in ten by over 0.04 eV (9%). Its effect on the mass differed by under 4% of the mass for nine in ten."], "members": [{"member": "2% of the W sites (3.7×10²⁰ cm⁻³)", "r²SCAN": 0.719, "TASK": 0.689, "LAK": 0.7}, {"member": "3.12% of the W sites (5.7×10²⁰ cm⁻³)", "HSE06": 0.679, "r²SCAN": 0.756, "TASK": 0.726, "LAK": 0.734}, {"member": "4.17% of the W sites (7.7×10²⁰ cm⁻³)", "HSE06": 0.713, "r²SCAN": 0.79, "TASK": 0.758, "LAK": 0.772}], "agreement": {"margin": 0.06, "all methods": {"on_each_member's_sign": {"agree": 3, "disagree": 0}, "on_each_pair's_order": {"agree": 1, "disagree": 0, "too_close_to_tell": 2}}, "TASK against r²SCAN": {"on_each_member's_sign": {"agree": 3, "disagree": 0}, "on_each_pair's_order": {"agree": 1, "disagree": 0, "too_close_to_tell": 2}, "mean_difference": -0.0307, "mean_absolute_difference_as_percent_of_the_mean_size": 4.1, "mean_absolute_difference_in_changes_between_members_as_percent_of_their_mean_size": null}, "LAK against r²SCAN": {"on_each_member's_sign": {"agree": 3, "disagree": 0}, "on_each_pair's_order": {"agree": 1, "disagree": 0, "too_close_to_tell": 2}, "mean_difference": -0.0197, "mean_absolute_difference_as_percent_of_the_mean_size": 2.6, "mean_absolute_difference_in_changes_between_members_as_percent_of_their_mean_size": null}, "HSE06 against r²SCAN": {"on_each_member's_sign": {"agree": 2, "disagree": 0}, "on_each_pair's_order": {"agree": 0, "disagree": 0, "too_close_to_tell": 1}, "mean_difference": -0.077, "mean_absolute_difference_as_percent_of_the_mean_size": 10.0, "mean_absolute_difference_in_changes_between_members_as_percent_of_their_mean_size": null}}}, {"quantity": "the holes' optical mass over that of the undoped host's rigid bands with as many, less one, in %", "methods_and_checks": ["Plane-wave PAW calculations in VASP 6.6.1 (our patched build) of ordered supercells with the undoped lattice, on r²SCAN's structures (with rVV10 in a layered host), with no spin–orbit coupling. Our own script unfolds their bands onto the host's. Between two shapes of cell, for 120 donors and acceptors in r²SCAN, the dopant's effect on the Fermi level differed by a median of 0.006 eV (2% of its depth), and for one in ten by over 0.04 eV (9%). Its effect on the mass differed by under 4% of the mass for nine in ten."], "members": [{"member": "2% of the W sites (3.7×10²⁰ cm⁻³)", "r²SCAN": 2.0, "TASK": 1.0, "LAK": 2.0}, {"member": "3.12% of the W sites (5.7×10²⁰ cm⁻³)", "HSE06": -2.0, "r²SCAN": 2.0, "TASK": 1.0, "LAK": 2.0}, {"member": "4.17% of the W sites (7.7×10²⁰ cm⁻³)", "HSE06": -1.0, "r²SCAN": 2.0, "TASK": 2.0, "LAK": 2.0}], "agreement": {"margin": 8.0, "all methods": {"on_each_member's_sign": {"agree": 0, "disagree": 0, "too_close_to_tell": 3}, "on_each_pair's_order": {"agree": 0, "disagree": 0, "too_close_to_tell": 3}}, "TASK against r²SCAN": {"on_each_member's_sign": {"agree": 0, "disagree": 0, "too_close_to_tell": 3}, "on_each_pair's_order": {"agree": 0, "disagree": 0, "too_close_to_tell": 3}, "mean_difference": -0.667, "mean_absolute_difference_as_percent_of_the_mean_size": null, "mean_absolute_difference_in_changes_between_members_as_percent_of_their_mean_size": null}, "LAK against r²SCAN": {"on_each_member's_sign": {"agree": 0, "disagree": 0, "too_close_to_tell": 3}, "on_each_pair's_order": {"agree": 0, "disagree": 0, "too_close_to_tell": 3}, "mean_difference": 0.0, "mean_absolute_difference_as_percent_of_the_mean_size": null, "mean_absolute_difference_in_changes_between_members_as_percent_of_their_mean_size": null}, "HSE06 against r²SCAN": {"on_each_member's_sign": {"agree": 0, "disagree": 0, "too_close_to_tell": 2}, "on_each_pair's_order": {"agree": 0, "disagree": 0, "too_close_to_tell": 1}, "mean_difference": -3.5, "mean_absolute_difference_as_percent_of_the_mean_size": null, "mean_absolute_difference_in_changes_between_members_as_percent_of_their_mean_size": null}}}, {"quantity": "the lattice's mean linear strain over the dopants' density, in Å³", "methods_and_checks": ["r²SCAN+rVV10 in VASP 6.6.1 (our patched build): the stress of an ordered supercell, relaxed at the undoped lattice, over the host's stiffness. Against measured lattices, for 17 dopants in Si, Ge, diamond, GaAs, GaSb and two oxides, the median error in the strain over the dopants' density was 0.25 Å³, or 9%, with every sign right, which passed our check. In those oxides, Nb's in SrTiO₃ was 1% too large, and Sn's in In₂O₃ 37% too small. It has no layered host."], "members": [{"member": "2% of the W sites (3.7×10²⁰ cm⁻³)", "r²SCAN+rVV10": -1.23}, {"member": "3.12% of the W sites (5.7×10²⁰ cm⁻³)", "r²SCAN+rVV10": -1.05}, {"member": "4.17% of the W sites (7.7×10²⁰ cm⁻³)", "r²SCAN+rVV10": -0.79}, {"member": "12.5% of the W sites (2.3×10²¹ cm⁻³)", "r²SCAN+rVV10": 0.34}]}, {"quantity": "the strain across c over the dopants' density, in Å³", "methods_and_checks": ["r²SCAN+rVV10 in VASP 6.6.1 (our patched build): the stress of an ordered supercell, relaxed at the undoped lattice, over the host's stiffness. Against measured lattices, for 17 dopants in Si, Ge, diamond, GaAs, GaSb and two oxides, the median error in the strain over the dopants' density was 0.25 Å³, or 9%, with every sign right, which passed our check. In those oxides, Nb's in SrTiO₃ was 1% too large, and Sn's in In₂O₃ 37% too small. It has no layered host."], "members": [{"member": "2% of the W sites (3.7×10²⁰ cm⁻³)", "r²SCAN+rVV10": 4.16}, {"member": "3.12% of the W sites (5.7×10²⁰ cm⁻³)", "r²SCAN+rVV10": 4.14}, {"member": "4.17% of the W sites (7.7×10²⁰ cm⁻³)", "r²SCAN+rVV10": 4.06}, {"member": "12.5% of the W sites (2.3×10²¹ cm⁻³)", "r²SCAN+rVV10": 3.39}]}, {"quantity": "the strain along c over the dopants' density, in Å³", "methods_and_checks": ["r²SCAN+rVV10 in VASP 6.6.1 (our patched build): the stress of an ordered supercell, relaxed at the undoped lattice, over the host's stiffness. Against measured lattices, for 17 dopants in Si, Ge, diamond, GaAs, GaSb and two oxides, the median error in the strain over the dopants' density was 0.25 Å³, or 9%, with every sign right, which passed our check. In those oxides, Nb's in SrTiO₃ was 1% too large, and Sn's in In₂O₃ 37% too small. It has no layered host."], "members": [{"member": "2% of the W sites (3.7×10²⁰ cm⁻³)", "r²SCAN+rVV10": -12.0}, {"member": "3.12% of the W sites (5.7×10²⁰ cm⁻³)", "r²SCAN+rVV10": -11.43}, {"member": "4.17% of the W sites (7.7×10²⁰ cm⁻³)", "r²SCAN+rVV10": -10.48}, {"member": "12.5% of the W sites (2.3×10²¹ cm⁻³)", "r²SCAN+rVV10": -5.77}]}]}